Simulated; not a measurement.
{"formula": "C10H9NO3", "space_group": "P-1", "property": "Bader charges", "method": {"name": "r²SCAN+rVV10, with Bader's analysis of the density", "program": "our DFT code", "known_error": "In our tests on over 100 crystals, our DFT code's and VASP's mean charges of an element differed by 0.01 e in the median, and by about 0.3 e at most, in perchlorates, where our DFT code's match a calculation with all the electrons."}, "notes": ["Sites are numbered by element in the order of the structure's list, and are given only where an element's atoms differ by 0.05 e or more.", "A Bader charge is not an oxidation state: in a salt it's usually smaller, and in an alloy it also counts how the atoms share the space.", "Our own script averages the atoms' charges, and gives any maximum of the density on a bond between two like atoms of a non-metal or metalloid to those atoms.", "The remaining notes are on the crystal's structure and ground state.", "In a crystal of molecules, the gap in r²SCAN+rVV10 was typically 35 to 45% narrower than by G₀W₀ in our tests."], "structure": {"cell": {"a": 5.9, "b": 7.273, "c": 10.082, "alpha": 96.87, "beta": 95.84, "gamma": 101.8}, "sites": [["C", "2i", 0.0456, 0.0142, 0.2949], ["C", "2i", 0.1093, 0.3188, 0.7592], ["C", "2i", 0.0696, 0.838, 0.2369], ["C", "2i", 0.1285, 0.7649, 0.5915], ["C", "2i", 0.1548, 0.9657, 0.648], ["C", "2i", 0.2117, 0.2063, 0.315], ["C", "2i", 0.307, 0.2985, 0.6986], ["C", "2i", 0.2815, 0.2635, 0.1818], ["C", "2i", 0.3333, 0.1208, 0.6432], ["C", "2i", 0.4436, 0.764, 0.9696], ["H", "2i", 0.09, 0.4577, 0.802], ["H", "2i", 0.1534, 0.465, 0.4261], ["H", "2i", 0.2248, 0.82, 0.1926], ["H", "2i", 0.2827, 0.8151, 0.968], ["H", "2i", 0.373, 0.2064, 0.3798], ["H", "2i", 0.4065, 0.6121, 0.9742], ["H", "2i", 0.4409, 0.4229, 0.6931], ["H", "2i", 0.4287, 0.1618, 0.9452], ["H", "2i", 0.4865, 0.1062, 0.5956], ["O", "2i", 0.1834, 0.3531, 0.1106], ["O", "2i", 0.2655, 0.6936, 0.5278], ["O", "2i", 0.4698, 0.1975, 0.1553], ["N", "2i", 0.0794, 0.329, 0.3799]], "relaxed_in": "r²SCAN+rVV10", "starting_structure": "a measured one from the Crystallography Open Database"}, "values": {"mean_charges_e": {"C": 0.38, "H": 0.13, "O": -1.21, "N": -1.29}, "charges_of_unlike_sites_e": {"C1": -0.06, "C2": -0.02, "C3": -0.01, "C4": 1.51, "C5": -0.04, "C6": 0.37, "C7": -0.03, "C8": 1.66, "C9": -0.03, "C10": 0.4, "H1": 0.1, "H2": 0.52, "H3": 0.07, "H4": 0.07, "H5": 0.14, "H6": 0.08, "H7": 0.05, "H8": 0.06, "H9": 0.09, "O1": -1.23, "O2": -1.26, "O3": -1.15}, "mean_basin_volumes_Å3": {"C": 9.1, "H": 5.7, "O": 16.7, "N": 13.4}}, "ground_state": {"method": "r²SCAN+rVV10", "program": "our DFT code", "energy_above_hull_meV_per_atom": 195, "magnetic_order": "none"}, "notes_on_the_results": {"notes": ["The remaining notes are on the crystal's structure and ground state.", "Its volume ends 7% smaller than in the measured structure from which it began. The calculation leaves out thermal and zero-point expansion."]}, "run_times": {"this_property": ["Our DFT code, r²SCAN+rVV10 single point with Bader charges (46 atoms, 105 k-points): 29 s on 16 vCPUs (Intel Xeon)."]}}